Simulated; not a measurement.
{"formula": "LaRhPtAl5", "space_group": "Imm2", "property": "relaxed structure and formation energy", "method": {"name": "r²SCAN", "program": "dft", "known_error": "On alloys and other crystals with few anions or none in our tests, it missed measured formation enthalpies by 0.05 eV per atom and volumes by 1.5% on average. Its competing phases and elements may have used any of our builds. Put on one zero, their energies agreed within 0.13 meV per atom in nine of ten, but about one magnetic run in fifty ended in another state."}, "notes": ["A learned potential took the relaxation's first steps, and DFT finished it. No distortion of lower symmetry was looked for, except any that an order of spins or orbitals brings, so the crystal may be unstable against one.", "The values with spin–orbit coupling rest on a further run, with no atom moved. All the others leave it out.", "The hull is built from a list of measured and predicted phases of these elements, in the same method. Most of those were relaxed by a learned potential and then loosely by DFT, which in a few left the potential's cell as it was.", "In our tests the cohesive energies of 22 transition metals missed by 0.4 eV per atom on average, and a compound carries its elements' errors in proportion.", "The states at the Fermi level are averaged over about 0.1 eV.", "A label such as Al1 counts that element's sites, in the structure's order.", "The formation energy is relative to double hcp La, fcc Rh, fcc Pt and fcc Al.", "Our list of phases has no other structure of this formula, so none was compared."], "structure": {"cell": {"a": 4.118, "b": 7.241, "c": 9.931}, "sites": [["La", "2a", 0, 0, 0], ["Rh", "2b", 0, 0.5, 0.2361], ["Pt", "2b", 0, 0.5, 0.7596], ["Al", "2b", 0, 0.5, 0.0007], ["Al", "4d", 0, 0.1859, 0.6563], ["Al", "4d", 0, 0.1914, 0.3426]], "relaxed_in": "r²SCAN", "before_relaxation": {"source": "a calculated one from the Open Quantum Materials Database", "space_group": "Imm2", "cell": {"a": 4.129, "b": 7.291, "c": 9.953}, "sites": [["La", "2a", 0, 0, 0], ["Rh", "2b", 0, 0.5, 0.2381], ["Pt", "2b", 0, 0.5, 0.7588], ["Al", "2b", 0, 0.5, 0.0009], ["Al", "4d", 0, 0.1862, 0.6552], ["Al", "4d", 0, 0.192, 0.3451]]}}, "values": {"formation_energy_eV_per_atom": -0.907, "energy_above_hull_meV_per_atom": 23, "cohesive_energy_eV_per_atom": 5.03, "band_gap_eV": 0.0, "states_at_fermi_level_per_eV_per_atom": 0.32, "unenhanced_sommerfeld_coefficient_mJ_per_K2_per_mol_of_atoms": 0.74, "density_g_per_cm3": 6.41, "volume_Å3_per_atom": 18.51, "magnetic_order": "none", "formation_energy_with_spin_orbit_eV_per_atom": -0.903, "band_gap_with_spin_orbit_eV": 0.0, "states_at_fermi_level_with_spin_orbit_per_eV_per_atom": 0.32, "dimensions_of_bonding": 3, "is_polar": true, "nearest_neighbours_Å": {"Rh–Al": 2.34, "Pt–Al": 2.39, "La–Pt": 3.3}, "neighbours": {"La": "2 Pt at 3.30 Å, 2 Rh at 3.33 Å and 14 Al at 3.42 to 3.67 Å", "Rh": "7 Al (1 at 2.34, 2 at 2.47 and 4 at 2.58 Å) and 2 La at 3.33 Å", "Pt": "7 Al (1 at 2.39, 2 at 2.50 and 4 at 2.62 Å) and 2 La at 3.30 Å", "Al1": "1 Rh at 2.34 Å, 1 Pt at 2.39 Å (Rh–Al–Pt 180°), 8 Al (4 at 2.91 and 4 at 2.94 Å) and 2 La at 3.62 Å", "Al2": "1 Pt at 2.50 Å, 2 Rh at 2.58 Å, 6 Al (1 at 2.69, 4 at 2.91 and 1 at 3.12 Å) and 3 La (2 at 3.44 and 1 at 3.67 Å)", "Al3": "1 Rh at 2.47 Å, 2 Pt at 2.62 Å, 6 Al at 2.77 to 3.12 Å and 3 La (2 at 3.42 and 1 at 3.67 Å)"}, "lowest_mixture_of_other_formulas": [{"formula": "La4Pt9Al24", "space_group": "P-1", "share_of_atoms": 0.385, "formation_energy_eV_per_atom": -0.968, "structure_is_by_analogy": true}, {"formula": "La2Rh3Al9", "space_group": "Cmcm", "share_of_atoms": 0.365, "formation_energy_eV_per_atom": -0.833, "structure_is_from": "the Materials Project"}, {"formula": "LaPtAl3", "space_group": "I4mm", "share_of_atoms": 0.156, "formation_energy_eV_per_atom": -0.922, "structure_is_from": "Alexandria"}, {"formula": "RhAl", "space_group": "Pm-3m", "share_of_atoms": 0.094, "formation_energy_eV_per_atom": -1.167, "structure_is_from": "the Materials Project"}], "energy_above_that_mixture_meV_per_atom": 23}, "notes_on_the_results": {"notes": ["No lower state came from starting with parallel spins."]}, "run_times": {"relaxation_and_ground_state": ["The learned potential PET-MAD, first guess at the structure, which DFT may not use (8 atoms): 14 s on 4 vCPUs (AMD EPYC).", "r²SCAN single point, 5 runs (8 atoms): from 10 s (288 k-points, light settings) to 22 s (576 k-points) on 4 vCPUs (AMD EPYC), summing to 71 s.", "r²SCAN relaxation, 2 runs (8 atoms): 9 s (288 k-points, 5 steps) and 12 s (576 k-points, 3 steps) on 16 vCPUs (AMD EPYC).", "r²SCAN single point with band energies (8 atoms, 288 k-points, bands at 244 k-points): 11 s on 16 vCPUs (AMD EPYC).", "r²SCAN single point with density of states (8 atoms, 135 k-points, 1,080-point k-mesh for the density of states): 20 s on 4 vCPUs (AMD EPYC).", "r²SCAN+SOC single point with density of states (8 atoms, 135 k-points, 1,080-point k-mesh for the density of states): 14 s on 16 vCPUs (AMD EPYC).", "Together these used 19 vCPU-minutes."]}}